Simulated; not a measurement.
{"formula": "C12H16N2O5", "space_group": "P-1", "property": "electric field gradients and quadrupole couplings", "method": {"name": "r²SCAN+rVV10", "program": "dft", "known_error": "In our tests on 74 crystals, 83 quadrupole couplings of various elements lay typically 10% from the measured ones, and within 25% four times in five, though small ones can be far off."}, "notes": ["The gradients are for atoms at rest. Vzz is the tensor's principal value of largest size. A coupling is the size of eQVzz/h, for the isotope's tabulated quadrupole moment Q (Stone, IAEA, INDC(NDS)-0833, 2021). A site's number counts its element's sites in the structure's order.", "Our tests had no ²H, and no ¹⁴N in a molecule. Where water or a CH₃, NH₃ or NH₄ group turns, a measured coupling is an average, and can be far smaller.", "The remaining notes are on the crystal's structure and ground state.", "In a crystal of molecules, the gap in r²SCAN+rVV10 was typically 35 to 45% narrower than by G₀W₀ in our tests."], "caution": "Some of these results are doubtful; see the notes after them.", "values": {"sites": {"C1": {"Vzz_1e21_V_per_m2": 2.5, "asymmetry": 0.4}, "C2": {"Vzz_1e21_V_per_m2": -3.39, "asymmetry": 0.79}, "C3": {"Vzz_1e21_V_per_m2": 0.79, "asymmetry": 0.81}, "C4": {"Vzz_1e21_V_per_m2": 4.12, "asymmetry": 0.75}, "C5": {"Vzz_1e21_V_per_m2": -3.39, "asymmetry": 0.85}, "C6": {"Vzz_1e21_V_per_m2": -3.32, "asymmetry": 0.92}, "C7": {"Vzz_1e21_V_per_m2": -0.78, "asymmetry": 0.92}, "C8": {"Vzz_1e21_V_per_m2": 2.47, "asymmetry": 0.5}, "C9": {"Vzz_1e21_V_per_m2": 0.99, "asymmetry": 0.66}, "C10": {"Vzz_1e21_V_per_m2": 3.92, "asymmetry": 0.42}, "C11": {"Vzz_1e21_V_per_m2": -0.41, "asymmetry": 0.73}, "C12": {"Vzz_1e21_V_per_m2": 3.75, "asymmetry": 0.71}, "H1": {"Vzz_1e21_V_per_m2": 2.73, "asymmetry": 0.06, "isotope": "2H", "quadrupole_coupling_size_MHz": 0.189, "highest_NQR_line_MHz": 0.144}, "H2": {"Vzz_1e21_V_per_m2": 2.71, "asymmetry": 0.02, "isotope": "2H", "quadrupole_coupling_size_MHz": 0.187, "highest_NQR_line_MHz": 0.142}, "H3": {"Vzz_1e21_V_per_m2": 2.03, "asymmetry": 0.19, "isotope": "2H", "quadrupole_coupling_size_MHz": 0.141, "highest_NQR_line_MHz": 0.112}, "H4": {"Vzz_1e21_V_per_m2": 2.71, "asymmetry": 0.03, "isotope": "2H", "quadrupole_coupling_size_MHz": 0.187, "highest_NQR_line_MHz": 0.142}, "H5": {"Vzz_1e21_V_per_m2": 1.53, "asymmetry": 0.11, "isotope": "2H", "quadrupole_coupling_size_MHz": 0.105, "highest_NQR_line_MHz": 0.082}, "H6": {"Vzz_1e21_V_per_m2": 2.72, "asymmetry": 0.03, "isotope": "2H", "quadrupole_coupling_size_MHz": 0.188, "highest_NQR_line_MHz": 0.142}, "H7": {"Vzz_1e21_V_per_m2": 2.81, "asymmetry": 0.04, "isotope": "2H", "quadrupole_coupling_size_MHz": 0.195, "highest_NQR_line_MHz": 0.148}, "H8": {"Vzz_1e21_V_per_m2": 2.76, "asymmetry": 0.0, "isotope": "2H", "quadrupole_coupling_size_MHz": 0.191, "highest_NQR_line_MHz": 0.143}, "H9": {"Vzz_1e21_V_per_m2": 2.78, "asymmetry": 0.07, "isotope": "2H", "quadrupole_coupling_size_MHz": 0.192, "highest_NQR_line_MHz": 0.148}, "H10": {"Vzz_1e21_V_per_m2": 2.8, "asymmetry": 0.03, "isotope": "2H", "quadrupole_coupling_size_MHz": 0.193, "highest_NQR_line_MHz": 0.146}, "H11": {"Vzz_1e21_V_per_m2": 2.79, "asymmetry": 0.23, "isotope": "2H", "quadrupole_coupling_size_MHz": 0.193, "highest_NQR_line_MHz": 0.156}, "H12": {"Vzz_1e21_V_per_m2": 2.81, "asymmetry": 0.03, "isotope": "2H", "quadrupole_coupling_size_MHz": 0.194, "highest_NQR_line_MHz": 0.147}, "H13": {"Vzz_1e21_V_per_m2": 2.94, "asymmetry": 0.03, "isotope": "2H", "quadrupole_coupling_size_MHz": 0.203, "highest_NQR_line_MHz": 0.154}, "H14": {"Vzz_1e21_V_per_m2": 2.69, "asymmetry": 0.03, "isotope": "2H", "quadrupole_coupling_size_MHz": 0.186, "highest_NQR_line_MHz": 0.141}, "H15": {"Vzz_1e21_V_per_m2": 2.76, "asymmetry": 0.03, "isotope": "2H", "quadrupole_coupling_size_MHz": 0.191, "highest_NQR_line_MHz": 0.145}, "H16": {"Vzz_1e21_V_per_m2": 2.68, "asymmetry": 0.03, "isotope": "2H", "quadrupole_coupling_size_MHz": 0.185, "highest_NQR_line_MHz": 0.14}, "O1": {"Vzz_1e21_V_per_m2": -14.7, "asymmetry": 0.18, "isotope": "17O", "quadrupole_coupling_size_MHz": 9.13, "highest_NQR_line_MHz": 2.72}, "O2": {"Vzz_1e21_V_per_m2": 11.9, "asymmetry": 0.02, "isotope": "17O", "quadrupole_coupling_size_MHz": 7.34, "highest_NQR_line_MHz": 2.2}, "O3": {"Vzz_1e21_V_per_m2": 10.4, "asymmetry": 0.86, "isotope": "17O", "quadrupole_coupling_size_MHz": 6.41, "highest_NQR_line_MHz": 1.73}, "O4": {"Vzz_1e21_V_per_m2": -16.4, "asymmetry": 0.01, "isotope": "17O", "quadrupole_coupling_size_MHz": 10.1, "highest_NQR_line_MHz": 3.04}, "O5": {"Vzz_1e21_V_per_m2": -14.4, "asymmetry": 0.17, "isotope": "17O", "quadrupole_coupling_size_MHz": 8.94, "highest_NQR_line_MHz": 2.67}, "N1": {"Vzz_1e21_V_per_m2": 2.49, "asymmetry": 0.11, "Vzz_axis": "at 90° to the line to its nearest atom, an H", "isotope": "14N", "quadrupole_coupling_size_MHz": 1.23, "highest_NQR_line_MHz": 0.957}, "N2": {"Vzz_1e21_V_per_m2": -6.15, "asymmetry": 0.54, "Vzz_axis": "at 89° to the line to its nearest atom, an H", "isotope": "14N", "quadrupole_coupling_size_MHz": 3.04, "highest_NQR_line_MHz": 2.69}}}, "structure": {"cell": {"a": 7.07, "b": 7.527, "c": 11.493, "alpha": 82.54, "beta": 77.62, "gamma": 88.75}, "sites": [["C", "2i", 0.0254, 0.286, 0.4835], ["C", "2i", 0.0831, 0.8275, 0.425], ["C", "2i", 0.1062, 0.7819, 0.0478], ["C", "2i", 0.1265, 0.6025, 0.1187], ["C", "2i", 0.1956, 0.0553, 0.6344], ["C", "2i", 0.2283, 0.2868, 0.4677], ["C", "2i", 0.2485, 0.8185, 0.9271], ["C", "2i", 0.3132, 0.1676, 0.546], ["C", "2i", 0.4131, 0.4169, 0.7567], ["C", "2i", 0.3926, 0.1253, 0.1711], ["C", "2i", 0.4584, 0.7928, 0.9379], ["C", "2i", 0.475, 0.557, 0.6502], ["H", "2i", 0.0466, 0.6276, 0.5761], ["H", "2i", 0.0425, 0.212, 0.9662], ["H", "2i", 0.0838, 0.0308, 0.2848], ["H", "2i", 0.1199, 0.884, 0.1049], ["H", "2i", 0.1885, 0.3498, 0.1074], ["H", "2i", 0.2145, 0.7327, 0.8642], ["H", "2i", 0.2393, 0.8352, 0.4067], ["H", "2i", 0.2294, 0.9569, 0.8893], ["H", "2i", 0.2554, 0.9599, 0.6953], ["H", "2i", 0.2606, 0.3869, 0.7655], ["H", "2i", 0.2477, 0.4718, 0.3205], ["H", "2i", 0.4332, 0.4664, 0.8385], ["H", "2i", 0.4677, 0.1616, 0.5372], ["H", "2i", 0.4846, 0.8534, 0.015], ["H", "2i", 0.4912, 0.651, 0.9576], ["H", "2i", 0.4981, 0.2945, 0.747], ["O", "2i", 0.0946, 0.5828, 0.2291], ["O", "2i", 0.1786, 0.4715, 0.0539], ["O", "2i", 0.2152, 0.1735, 0.1744], ["O", "2i", 0.363, 0.63, 0.5918], ["O", "2i", 0.442, 0.0149, 0.2485], ["N", "2i", -0.0024, 0.9406, 0.3519], ["N", "2i", 0.3296, 0.4044, 0.3755]], "relaxed_in": "r²SCAN+rVV10", "starting_structure": "a measured one from the Crystallography Open Database"}, "ground_state": {"method": "r²SCAN+rVV10", "program": "dft", "energy_above_hull_meV_per_atom": 138, "magnetic_order": "none"}, "notes_on_the_results": {"notes": ["By Löwdin's projections, N1's p orbital along the axis of Vzz holds 1.19 electrons, and the two across it 1.37 each on average; N2's p orbital along the axis of Vzz holds 1.56 electrons, and the two across it 1.25 each on average. These counts move charge from anions to cations, so they compare only between sites with like neighbours, and to about 0.03 electron. In our tests such counts followed large changes of a gradient, but not always those of about 10%.", "Where the asymmetry is near 1, Vzz's sign and axis say little."]}, "run_times": {"this_property": ["r²SCAN+rVV10 single point with electric field gradients (70 atoms, 72 k-points): 15 s on 16 vCPUs (AMD EPYC).", "r²SCAN+rVV10 single point (70 atoms, 72 k-points): 25 s on 16 vCPUs (AMD EPYC).", "Together these used 11 vCPU-minutes."]}}